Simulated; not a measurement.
{"formula": "Tl2SmP2S7", "space_group": "C2/c", "property": "Bader charges", "method": {"name": "r²SCAN+rVV10, with Bader's analysis of the density", "program": "our DFT code", "known_error": "In our tests on ten compounds of lanthanides with 4f in the core, our DFT code's charge on the lanthanide was 0.03 to 0.08 e higher than VASP's, and no other element's differed by more."}, "notes": ["Sites are numbered by element in the order of the structure's list, and are given only where an element's atoms differ by 0.05 e or more.", "A Bader charge is not an oxidation state: in a salt it's usually smaller, and in an alloy it also counts how the atoms share the space.", "Our own script averages the atoms' charges, and gives any maximum of the density on a bond between two like atoms of a non-metal or metalloid to those atoms.", "The values leave out spin–orbit coupling.", "The remaining notes are on the crystal's structure and ground state.", "Sm is calculated as trivalent, with its 4f electrons held in the core, so their moment and levels are left out. Its PAW file is pslibrary's, regenerated with an added f projector that was set by agreement with VASP.", "Sm's empty 4f level may really lie below the conduction band, and narrow the gap.", "The gap in r²SCAN+rVV10 is usually too narrow, unless a real 4f level lies inside it.", "The ground state's values with spin–orbit coupling are our DFT code's without it, plus the changes that VASP finds in r²SCAN, since our DFT code can't add it with our PAW files that hold 4f electrons in the core."], "caution": "The crystal's structure or ground state is in some doubt; see the notes after the results.", "structure": {"cell": {"a": 22.759, "b": 6.687, "c": 18.501, "beta": 122}, "sites": [["Tl", "8f", 0.0105, 0.0292, 0.38], ["Tl", "8f", 0.1828, 0.499, 0.5256], ["Sm", "8f", 0.154, 0.4581, 0.735], ["P", "8f", 0.0487, 0.4741, 0.8126], ["P", "8f", 0.1655, -0.0023, 0.6349], ["S", "8f", 0.0171, 0.477, 0.895], ["S", "8f", 0.1005, 0.2238, 0.8158], ["S", "8f", 0.1017, 0.281, 0.3131], ["S", "8f", 0.099, 0.2326, 0.5806], ["S", "8f", 0.1056, 0.2527, 0.1009], ["S", "8f", 0.2207, 0.0501, 0.7644], ["S", "8f", 0.2323, 0.0151, 0.0937]], "relaxed_in": "r²SCAN+rVV10", "starting_structure": "a calculated one from the Materials Project"}, "values": {"mean_charges_e": {"Tl": 0.7, "Sm": 1.97, "P": 1.52, "S": -0.91}, "charges_of_unlike_sites_e": {"P1": 1.4, "P2": 1.63}, "mean_basin_volumes_Å3": {"Tl": 31.5, "Sm": 17.7, "P": 9.9, "S": 28.3}}, "ground_state": {"method": "r²SCAN+rVV10", "program": "our DFT code", "energy_above_hull_meV_per_atom": 0, "magnetic_order_without_4f_moments": "none"}, "notes_on_the_results": {"notes": ["The remaining notes are on the crystal's structure and ground state.", "Learned potentials relaxed some other structures of this formula and put them higher, and DFT didn't calculate them, so one may still be lower."]}, "run_times": {"this_property": ["Our DFT code, r²SCAN+rVV10 single point with Bader charges (48 atoms, 36 k-points): 52 s on 16 vCPUs (AMD EPYC)."]}}